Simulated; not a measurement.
{"formula": "CsYW2O8", "space_group": "P-3m1", "property": "orbital make-up of the electronic states", "method": {"name": "r²SCAN, with Löwdin's projections of the states", "program": "our DFT code", "known_error": "In our tests on 61 crystals, our DFT code and VASP agreed within 0.05 eV on a centre and 1 point on a share nine times in ten, but another choice of orbitals often changes a share by 10 to 60% of itself, and typically moves a centre by 0.1 eV, or by 0.3 for an early metal's d and 0.7 for a metal's p."}, "notes": ["Our DFT code projects the states on free atoms' orbitals, made orthogonal by Löwdin's method, and our own script averages over energy, so counts and shares are approximate.", "A shell's centre is the mean energy of the middle 80% of its filled states, over all its element's atoms, and its marks are the means around their 10% and 90% points. Its count includes its share of the bonds, so a formally empty shell has one too.", "What a shell has below the lowest energy that is counted, as in the 2s bands of N, O and F, is left out, so its count can be short.", "Energies are from the valence-band top, and states are counted down to −12 eV, or −17 for Cs 5p. A shell may have gaps between its marks, so its centre is a mean and needn't be a level. Weight in a distant band can pull a mark far out, and the centre too.", "The shares of the highest filled and the lowest empty state are means over any states that are degenerate with them. Those within 0.3 eV can differ, since a flatter band nearby can outweigh that state.", "The rest of the states lies in shells that aren't named, such as most elements' outer s, or in no orbital, as between the atoms. Most metals' empty p shells aren't projected on, so their neighbours' counts and shares take in part of that weight.", "The empty d shell of Cs isn't projected on, so the other atoms' shares take in part of that weight.", "The d shell of Y is wide enough to take in part of the neighbours' states, so its weight in the filled states can be too high.", "These states are calculated without spin–orbit coupling, which would split Cs 5p and W 5d.", "The remaining notes are on the crystal's structure and ground state.", "In a wide-gap oxide of Ti, V, Nb, Ta, Mo or W, the gap in r²SCAN is typically 0 to 15% below the measured edge of absorption, by our tests."], "structure": {"cell": {"a": 6.028, "c": 8.188}, "sites": [["Cs", "1a", 0, 0, 0], ["Y", "1b", 0, 0, 0.5], ["W", "2d", "1/3", "2/3", 0.2641], ["O", "2d", "1/3", "2/3", 0.0518], ["O", "6i", 0.1709, 0.8291, 0.3339]], "relaxed_in": "r²SCAN", "starting_structure": "a calculated one from the Open Quantum Materials Database"}, "values": {"filled_shells": {"Cs 5p": {"electrons_per_atom": 6.0, "centre_eV": -5.39, "lower_mark_eV": -5.5, "upper_mark_eV": -4.5}, "Y 4d": {"electrons_per_atom": 1.1, "centre_eV": -2.55, "lower_mark_eV": -3.8, "upper_mark_eV": -0.8}, "W 5d": {"electrons_per_atom": 3.2, "centre_eV": -3.13, "lower_mark_eV": -3.8, "upper_mark_eV": -2.5}, "O 2p": {"electrons_per_atom": 4.8, "centre_eV": -1.61, "lower_mark_eV": -3.5, "upper_mark_eV": -0.2}}, "shares_within_0.3_eV_of_the_valence_band_top_percent": {"O 2p": 98, "the rest": 2}, "shares_within_0.3_eV_of_the_conduction_band_bottom_percent": {"W 5d": 52, "Y 4d": 22, "O 2p": 22, "the rest": 4}, "shares_of_the_highest_filled_state_percent": {"O 2p": 99, "the rest": 1}, "shares_of_the_lowest_empty_state_percent": {"W 5d": 52, "Y 4d": 25, "O 2p": 18, "the rest": 4}}, "ground_state": {"method": "r²SCAN", "program": "our DFT code", "energy_above_hull_meV_per_atom": 16, "magnetic_order": "none"}, "notes_on_the_results": {"notes": ["The highest energy at which Cs 5p holds most of the states is −5.32 eV, and the next band begins 1.40 eV above that.", "The remaining notes are on the crystal's structure and ground state.", "The crystal lies 16 meV per atom above another structure of this formula, one from the Materials Project in space group C2/c."]}, "run_times": {"this_property": ["Our DFT code, r²SCAN single point with density of states (12 atoms, 75 k-points, 847-point k-mesh for the density of states): 13 s on 16 vCPUs (Intel Xeon)."]}}